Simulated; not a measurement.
{"title": "A matched pair for the selective deposition of Ru: RuO₄, with Si(nPr)(OMe)₃ as the inhibitor, on Ru(0001) and on SiOCH", "precursor": "RuO₄ [ruthenium tetroxide]", "inhibitor": "Si(nPr)(OMe)₃ [trimethoxy(propyl)silane]", "co-reactant": "H₂ [hydrogen]", "series": ["Selective deposition: each precursor, after Si(nPr)(OMe)₃ [trimethoxy(propyl)silane], on two surfaces. The first is bare Ru(0001), and the second is methylated amorphous SiO₂ (a model of SiOCH), with 2.8 Si–CH₃ and 1.4 OH per nm²", "Selective deposition: RuO₄ [ruthenium tetroxide], after each inhibitor, on two surfaces. The first is bare Ru(0001), and the second is methylated amorphous SiO₂ (a model of SiOCH), with 2.8 Si–CH₃ and 1.4 OH per nm²"], "method": "Plane-wave PAW DFT, on periodic slabs. Learned potentials quenched any glass and proposed the poses and paths, and r²SCAN+rVV10 refined the lowest, so it gives the structures, bond lengths and charges. The other functionals' energies are single points on those structures, with hybrids only where the slab has a gap. A lower pose or path may exist, and only a few sorts of first reaction were searched. On a layer those were up to three sorts at what is left of the surface, and one attack on the inhibitor.", "known_errors": "Such calculations failed our test of whether they predict a measured selectivity. A kinetic rule, which we fixed beforehand, turned their energies into a call of growth on one surface, on the other, or with no selectivity. It was right for 22 of 50 published cases (44%), where always saying “no selectivity” is right for 25. Of the 25 selective cases it got 6 and had 3 backwards, and it called 9 of the other 25 selective. Where all the functionals agreed it was right for 19 of 38. On 24 further cases it got 11, as does that same guess. This tests the slabs, the energies and that rule together, and says nothing of any one energy's accuracy. The simpler comparisons of rates that are given here weren't tested themselves, and neither they nor the methods' agreement should be read as a forecast of whether or where a film grows. Each surface is one small, ideal patch, which is taken to stay as it is. A rate is that of the most reactive site that was found, however scarce, so a face with few such sites can seem as reactive as one with many. Steps, grain boundaries, dirt, later reactions, the precursor's decomposition in the gas and the growth of nuclei are left out, so a ratio of first steps' rates isn't a film's selectivity. This method's transition states missed our check against measurements: r²SCAN+rVV10 put 18 of 19, mostly of small molecules on silicon and metals, lower against the gas than experiments do, and was off by 0.38 eV on average (76% of their mean size, or 3.7 decades in a rate at 250 °C), and rev-vdW-DF2 by 0.30 eV (59%). A second check judged r²SCAN+rVV10's mean errors by pass marks that we fixed beforehand. Its measurements are mostly of small molecules, and its desorptions mostly of weakly bound ones, near 200 K. The 55 free-energy barriers to desorption from metals were 22% off, mostly too high, which passes, but is no better than guessing one value for all (rev-vdW-DF2 was 30% off, mostly too low, and misses). Without Au and Ag r²SCAN+rVV10's error is 32%, which would miss. The 31 on bare oxides and graphite were 18% off, which passes (rev-vdW-DF2 was 29% off, and misses). The 20 prefactors of desorption were 1.5 decades off, mostly too high, which only just passes, but is no better than guessing one value for all. The 16 free-energy barriers to a first reaction on metals were 26% off, mostly too low, which misses (rev-vdW-DF2 was 26% off, mostly too low, and misses). The 14 free-energy barriers to a layer's decomposition on metals were 51% off, mostly too high, which misses, and is no better than guessing one value for all (rev-vdW-DF2 was 50% off, and misses). The worst was four times too high, in a perfect layer that left its fragments no free site, and 3 more layers gave no value. The 10 chances that a precursor reacts at a collision were 4.2 decades off, too high in 8, which misses, and is no better than guessing one value for all (rev-vdW-DF2 was 4.0 decades off, too high in 8, and misses). About half of those references are our estimates from the dose that saturates a face, whereas the calculation is for its best site. The 12 chances that H₂ or CH₄ reacts at a collision with a metal were 1.6 decades off, too high in 12, which passes (rev-vdW-DF2 was 1.0 decades off, too high in 10, and passes). The 43 full layers' densities were 27% off, which misses. On metals the outcome was right for 42 of 43 molecules that react on heating, and 18 of 27 that leave whole, which misses. Another 5 of its slowest cases hadn't ended. No rate was checked for a precursor of Mo, Ru or Hf, on a native oxide, or for any precursor on a layer. The SiOCH slab may not be in its lowest form. ", "definitions": "Energies are electronic ones, in eV, with no zero-point term. A binding energy, a top and a reaction energy count from the surface and the molecule apart, and are negative where they lie lower. A reaction's top is its highest saddle, or what stands in for one, and its products may lie higher still. Its barrier is that top above the whole molecule's bound state, as it's given. No barrier was searched between that state and the gas or a path's start, so the desorption barrier is taken as the binding's size. A reaction's values are those of the site where its path was followed, and its product may lie lower at another. A table of the fastest reaction's rates takes each method's own fastest at each temperature. But on a layer each reaction's way in from the gas was followed too, and gives the top where it's the harder step. A layer's loss counts from the intact layer, with any co-reactant apart. It's that of one of the better-held molecules, so a weaker one may go sooner, and the last ones later. A method that has no value for it is given r²SCAN+rVV10's in the fates. Those and the uptakes are a freshly dosed layer's, before any co-reactant. A star marks what is bound to the surface, and ·H a molecule or ligand that has taken up a hydrogen.", "rates": {"about": "Rates are by transition-state theory, from each named method's energies on r²SCAN+rVV10's structures, with a value for each temperature. The spread is the range of the methods' logarithms. rev-vdW-DF2 and optB88-vdW are close kin, so their agreement shows little. Gases are ideal, with their translation, rigid rotation, symmetry number and spin. Calculated vibrations are r²SCAN+rVV10's harmonic ones, of the whole molecule and of the surface's light atoms that it engages. A small imaginary one counts as real, and any under 50 cm⁻¹ is raised to that. Vibrations from the clean face are r²SCAN+rVV10's harmonic ones for the same sort of state without the inhibitor, so they leave out any entropy that crowding takes. Estimated vibrations come from a rule of ours, which turns a gas's rigid motions into soft vibrations and is fitted to calculated ones, so their prefactors are only typical ones. On 919 calculated states, most of them outside that fit, it misses the free energy's thermal part by 12% on average (about 13-fold in a rate at 280 °C), and by far more with bulky ligands, so it's shifted to match a like calculated state where there is one. Every site is taken to cover 0.2 nm², to match the calculated one, to ignore its neighbours and to trap each molecule that strikes it while it's empty. Desorption follows from that by detailed balance. “At once” marks a constant over kT/h, about 10¹³ s⁻¹, where this theory fails and no spread is given. A reaction's rate is how fast an unreacted site is converted for good, if that were its only reaction. A product can fall back until its by-product leaves, or until a further step uses it up, which is assumed to take a second. Only the time that a site spends unreacted is counted, so a rate can exceed that step's. A reaction with no barrier, whose product lies below the bound molecule, is taken straight from the gas, with no wait as that molecule, so its rate is an upper limit. A layer's group that leaves as a molecule counts as lost only once it's in the gas. An H atom that splits off an arriving molecule on a metal is assumed not to return. The rate includes the wait for a molecule, so it can't exceed the collisions, and methods that all reach that limit may still differ on the barrier. Tunnelling, other conformers and a weakly bound molecule's free gliding are left out, so the spread isn't the whole error. These are single steps on an ideal face, and not rates of growth.", "celsius": [150, 250, 350], "pressures_Pa": {"precursor": 10, "inhibitor": 100, "co-reactant": 100}}, "surfaces": {"Ru(0001)": {"is": "bare Ru(0001)", "work_function_eV": {"r²SCAN+rVV10": 5.15}}, "SiOCH": {"is": "methylated amorphous SiO₂ (a model of SiOCH), with 2.8 Si–CH₃ and 1.4 OH per nm²", "note": "This is one patch of 1.5 nm² of one glass, whose sites differ from each other and from other patches'. It has strained small rings, and hollows about 5 Å deep. Its methyls are all on top, where a real low-k film also has them inside, and often pores.", "slab's_band_edges_from_the_vacuum_eV": {"r²SCAN+rVV10": {"highest_filled": -7.73, "lowest_empty": -1.43}, "HSE06-D3(BJ)": {"highest_filled": -8.57, "lowest_empty": -1.24}}}}, "precursor_on_the_clean_surfaces": {"Ru(0001)": {"cell": "1.01 nm², 64 atoms before the gas, 3×3 k-points and 540 eV", "doubts": ["Some of these results are doubtful; see the notes after them."], "whole_molecule": {"held_by": "9 bonds between its O and the face's Ru and 1 bond between its Ru and the face's Ru", "shortest_distances_Å": {"its O to the face's Ru": 2.13, "its Ru to the face's Ru": 2.78}, "its_most_stretched_bond": "Ru–O, by 17%", "bader_charge_of_the_bound_molecule_e": -1.9, "binding_energy_eV": {"r²SCAN+rVV10": -4.76, "rev-vdW-DF2": -4.09, "optB88-vdW": -4.15, "spread": "0.67 eV (14%)"}, "vibrations": "calculated", "desorption": {"log10_prefactor_per_second_at_250_C": 16.8, "log10_rate_constant_per_second": {"r²SCAN+rVV10": [-39.2, -28.5, -21.2], "rev-vdW-DF2": [-31.1, -21.9, -15.7], "optB88-vdW": [-31.9, -22.5, -16.2], "spread": [8.1, 6.6, 5.5]}}}, "fastest_reaction_by_r²SCAN+rVV10_at_250_C": {"equation": "RuO₄ → RuO₃* + O*", "doubts": ["Some of these results are doubtful; see the notes after them."], "sort": "scission of its Ru–O bond", "lengths_at_its_top_Å": {"Ru–O, parting": 2.31}, "bader_charge_of_the_gas's_atoms_at_its_end_e": -2.4, "reaction_energy_eV": {"r²SCAN+rVV10": -5.64, "rev-vdW-DF2": -4.83, "optB88-vdW": -4.86, "spread": "0.81 eV (14%)"}, "vibrations": "calculated", "notes_on_the_results": {"doubts": ["One of its bonds parts where no saddle was located, so its saddle is that of another stage.", "Its reaction energy is that of a lower form of the product, to which no way was calculated."]}}, "notes_on_the_results": {"doubts": ["The search for poses also met a reacted state (RuO₄ → RuO₂* + O* + O*) at about -6.7 eV in r²SCAN+rVV10, below the bound molecule and every product on the surface that is given. No path to it is given, so the molecule may be held more firmly than these values and rates suggest.", "One of its paths starts from a minimum at about -5.3 eV in r²SCAN+rVV10, which lies below the bound molecule but wasn't counted as whole. A molecule that settles there is held more firmly, and may face higher barriers, than is given."]}}, "SiOCH": {"cell": "1.45 nm², 109 atoms before the gas, 1×1 k-points and 540 eV", "doubts": ["Some of these results are doubtful; see the notes after them."], "whole_molecule": {"held_by": "1 hydrogen bond between its O and the face's H", "shortest_distances_Å": {"its O to the face's H": 2.04}, "bader_charge_of_the_bound_molecule_e": -0.03, "binding_energy_eV": {"r²SCAN+rVV10": -0.6, "rev-vdW-DF2": -0.48, "optB88-vdW": -0.69, "HSE06-D3(BJ)": -0.7, "ωB97M-V": -0.58, "spread": "0.22 eV (37%)"}, "vibrations": "calculated", "desorption": {"log10_prefactor_per_second_at_250_C": 15.4, "log10_rate_constant_per_second": {"r²SCAN+rVV10": [9.5, 10.7, 11.4], "rev-vdW-DF2": [11.0, 11.9, 12.5], "optB88-vdW": [8.5, 9.8, 10.7], "HSE06-D3(BJ)": [8.4, 9.8, 10.6], "ωB97M-V": [9.8, 10.9, 11.6], "spread": [2.6, 2.1, 1.9]}}}, "fastest_reaction_by_r²SCAN+rVV10_at_250_C": {"equation": "C–H* + RuO₄ → C–(RuO₄·H)*", "doubts": ["Some of these results are doubtful; see the notes after them."], "sort": "addition of the face's C–H to two of its oxo ligands", "lengths_at_its_top_Å": {"C–H, parting": 1.49, "H–O, forming": 1.12, "O–C, forming": 2.27}, "bader_charge_of_the_gas's_atoms_at_its_end_e": -1.21, "reaction_energy_eV": {"r²SCAN+rVV10": -1.36, "rev-vdW-DF2": -1.07, "optB88-vdW": -1.23, "HSE06-D3(BJ)": -2.16, "ωB97M-V": -2.54, "spread": "1.47 eV (108%)"}, "vibrations": "calculated", "log10_prefactor_per_second_at_250_C": 11.5, "notes_on_the_results": {"doubts": ["Its reaction energy is that of a lower form of the product, to which no way was calculated."]}}, "other_reactions": [{"equation": "O–H* + RuO₄ → O–RuO₃(OH)*", "r²SCAN+rVV10": {"reaction_energy_eV": 0.54}, "notes_on_the_results": {"doubts": ["At 250 °C its product mostly falls back."]}}], "notes_on_the_results": {"doubts": ["The search for poses also met a reacted state at about -1.7 eV in r²SCAN+rVV10, below the bound molecule and every product on the surface that is given. No path to it is given, so the molecule may be held more firmly than these values and rates suggest."]}}}, "inhibitor_on_the_clean_surfaces": {"Ru(0001)": {"cell": "1.01 nm², 64 atoms before the gas, 3×3 k-points and 540 eV", "whole_molecule": {"held_by": "2 bonds between its O and the face's Ru", "shortest_distances_Å": {"its O to the face's Ru": 2.26}, "bader_charge_of_the_bound_molecule_e": -0.05, "binding_energy_eV": {"r²SCAN+rVV10": -1.86, "rev-vdW-DF2": -1.43, "optB88-vdW": -1.58, "spread": "0.43 eV (23%)"}, "vibrations": "calculated", "desorption": {"log10_prefactor_per_second_at_250_C": 20.2, "log10_rate_constant_per_second": {"r²SCAN+rVV10": [-1.2, 2.9, 5.6], "rev-vdW-DF2": [3.9, 7.0, 9.1], "optB88-vdW": [2.1, 5.6, 7.9], "spread": [5.1, 4.1, 3.5]}}}, "fastest_reaction_by_r²SCAN+rVV10_at_250_C": {"equation": "Si(nPr)(OMe)₃ → C₆H₁₅O₃Si* + H*, by C–H scission", "doubts": ["Some of these results are doubtful; see the notes after them."], "sort": "scission of one of its C–H bonds", "lengths_at_its_top_Å": {"C–H, parting": 1.5}, "bader_charge_of_the_gas's_atoms_at_its_end_e": -0.64, "reaction_energy_eV": {"r²SCAN+rVV10": -2.33, "rev-vdW-DF2": -1.81, "optB88-vdW": -1.79, "spread": "0.54 eV (23%)"}, "vibrations": "calculated and estimated", "log10_prefactor_per_second_at_250_C": 11.0, "notes_on_the_results": {"doubts": ["By r²SCAN+rVV10 at 250 °C its H could return within a second, so its rate holds only if that H is carried off.", "Its reaction energy is that of a lower form of the product, to which no way was calculated."]}}, "other_reactions": [{"equation": "Si(nPr)(OMe)₃ → Si(nPr)(OMe)₂* + OMe*", "doubts": ["Some of these results are doubtful; see the notes after them."], "r²SCAN+rVV10": {"reaction_energy_eV": -2.34}, "notes_on_the_results": {"doubts": ["At 250 °C its product mostly falls back.", "Its reaction energy is that of a lower form of the product, to which no way was calculated."]}}]}, "SiOCH": {"cell": "1.45 nm², 109 atoms before the gas, 1×1 k-points and 540 eV", "whole_molecule": {"held_by": "1 hydrogen bond between its O and the face's H", "shortest_distances_Å": {"its O to the face's H": 1.65}, "bader_charge_of_the_bound_molecule_e": 0.04, "binding_energy_eV": {"r²SCAN+rVV10": -1.0, "rev-vdW-DF2": -0.93, "optB88-vdW": -1.26, "HSE06-D3(BJ)": -1.11, "ωB97M-V": -1.05, "spread": "0.33 eV (33%)"}, "vibrations": "calculated", "desorption": {"log10_prefactor_per_second_at_250_C": 19.6, "log10_rate_constant_per_second": {"r²SCAN+rVV10": [9.0, 11.0, 12.4], "rev-vdW-DF2": [9.8, 11.7, 12.9], "optB88-vdW": [5.8, 8.5, 10.3], "HSE06-D3(BJ)": [7.6, 9.9, 11.5], "ωB97M-V": [8.3, 10.5, 12.0], "spread": [4.0, 3.2, 2.6]}}}, "fastest_reaction_by_r²SCAN+rVV10_at_250_C": {"equation": "O–H* + Si(nPr)(OMe)₃ → O–Si(nPr)(OMe)₂* + MeOH", "doubts": ["Some of these results are doubtful; see the notes after them."], "sort": "exchange of its OMe with the face's O–H", "lengths_at_its_top_Å": {"O–H, parting": 1.46, "Si–O, parting": 1.82, "H–O, forming": 1.04, "Si–O, forming": 2.11}, "reaction_energy_with_the_by_product_in_the_gas_eV": {"r²SCAN+rVV10": -0.67, "rev-vdW-DF2": -0.62, "optB88-vdW": -0.88, "HSE06-D3(BJ)": -0.86, "ωB97M-V": -0.77, "spread": "0.26 eV (39%)"}, "desorption_barrier_of_the_by_product_eV": {"r²SCAN+rVV10": 0.34, "rev-vdW-DF2": 0.3, "optB88-vdW": 0.4, "HSE06-D3(BJ)": 0.33, "ωB97M-V": 0.34, "spread": "0.10 eV (29%)"}, "vibrations": "calculated", "log10_prefactor_per_second_at_250_C": 10.7, "notes_on_the_results": {"doubts": ["One of its bonds parts where no saddle was located, so its saddle is that of another stage."]}}}}, "inhibitor_layers": {"Ru(0001)": {"form": "a layer of SiC₆H₁₅O₃ from Si(nPr)(OMe)₃, held by C–Ru and O–Ru bonds (Si(nPr)(OMe)₃ → SiC₆H₁₅O₃* + ½ H₂)", "molecules_in_the_cell": 3, "molecules_per_nm2": 1.9, "height_Å": 6.3, "bonds_to_the_face": {"C–Ru": {"for_each_molecule": 1.0, "mean_Å": 2.18}, "O–Ru": {"for_each_molecule": 2.0, "mean_Å": 2.29}}, "share_of_the_face_hidden_from_above": 0.91, "widest_opening_from_above_Å": 1.5, "widest_opening_with_one_missing_Å": 5.5, "energy_of_adding_the_first_eV": {"r²SCAN+rVV10": -1.76, "rev-vdW-DF2": -1.34, "optB88-vdW": -1.39, "spread": "0.42 eV (24%)"}, "loss_by_heat": {"equation": "C₆H₁₅O₃Si* → C₆H₁₄O₃Si + H*", "doubts": ["Some of these results are doubtful; see the notes after them."], "note": "In r²SCAN+rVV10 its top is crossed far faster than this, and the rate is set by the escape of what leaves.", "reaction_energy_with_the_by_product_adsorbed_eV": {"r²SCAN+rVV10": -0.1, "rev-vdW-DF2": -0.06, "optB88-vdW": 0.03, "spread": "0.13 eV (130%)"}, "reaction_energy_with_the_by_product_in_the_gas_eV": {"r²SCAN+rVV10": 2.07, "rev-vdW-DF2": 1.68, "optB88-vdW": 1.92, "spread": "0.39 eV (19%)"}, "vibrations": "calculated", "log10_rate_per_molecule_per_second": {"r²SCAN+rVV10": [-3.8, 1.1, 4.4], "rev-vdW-DF2": [1.3, 5.2, 7.8], "optB88-vdW": [-0.5, 3.7, 6.5], "spread": [5.1, 4.1, 3.4]}, "notes_on_the_results": {"doubts": ["The layer is crowded, in that its weakest molecule gains 0.7 eV less than a lone one in r²SCAN+rVV10. Any one molecule's loss can relieve that, so a fast loss may only thin the layer.", "Its molecules also rest on the face by a fully bonded N, O or S. Scissions at that atom weren't searched, so the layer may go far sooner than this."]}}}, "SiOCH": {"form": "a layer of SiC₅H₁₃O₂ from Si(nPr)(OMe)₃, held by Si–O bonds, in place of some of the face's H (Si(nPr)(OMe)₃ + H* → SiC₅H₁₃O₂* + CH₄O)", "doubts": ["Some of these results are doubtful; see the notes after them."], "molecules_in_the_cell": 1, "molecules_per_nm2": 0.7, "height_Å": 3.7, "bonds_to_the_face": {"Si–O": {"for_each_molecule": 1.0, "mean_Å": 1.63}}, "share_of_the_face_hidden_from_above": 0.32, "widest_opening_from_above_Å": 8.2, "face's_protons_left_in_the_cell": {"O–H": 1}, "energy_of_adding_the_first_eV": {"r²SCAN+rVV10": -0.73, "rev-vdW-DF2": -0.69, "optB88-vdW": -0.93, "HSE06-D3(BJ)": -0.88, "ωB97M-V": -0.81, "spread": "0.24 eV (33%)"}, "notes_on_the_results": {"doubts": ["By r²SCAN+rVV10 this form wouldn't be taken up in 100 s at 100 Pa and then stay for a second, between 100 and 300 °C, so the layer may not form.", "The layer that we call full hides 32% of the face, not counting the face's own groups, and has an opening 8.2 Å wide. Molecules in another form might fill that."]}}}, "precursor_on_a_full_layer": {"Ru(0001)": {"note": "These take the layer as given, though r²SCAN+rVV10 doesn't show it to stay at 250 or 350 °C.", "cell": "1.57 nm², with 175 atoms in the slab and its layer, 2×2 k-points and a cutoff of 540 eV", "not_searched": ["No further reaction was searched, since in the learned potential the precursor reacts freely with the face itself."], "whole_molecule": {"held_by": "bonding of its O to the face's Ru", "shortest_distances_Å": {"its O to the face's Ru": 2.03}, "height_of_its_Ru_above_the_undisturbed_layer's_highest_heavy_atom_Å": -2.5, "bader_charge_of_the_bound_molecule_e": -2.15, "binding_energy_eV": {"r²SCAN+rVV10": -4.01, "rev-vdW-DF2": -3.07, "optB88-vdW": -3.25, "spread": "0.94 eV (23%)"}, "vibrations": "estimated", "desorption": {"log10_prefactor_per_second_at_250_C": 17.7, "log10_rate_constant_per_second": {"r²SCAN+rVV10": [-29.8, -20.7, -14.6], "rev-vdW-DF2": [-18.6, -11.7, -7.0], "optB88-vdW": [-20.8, -13.4, -8.4], "spread": [11.2, 9.0, 7.6]}}}}, "SiOCH": "It wasn't calculated, since this layer isn't shown to stay at any of these temperatures, by any of the methods."}, "precursor_on_a_layer_with_one_molecule_missing": {"Ru(0001)": {"note": "These take the layer as given, though r²SCAN+rVV10 doesn't show it to stay at 250 or 350 °C.", "cell": "1.57 nm², with 150 atoms in the slab and its layer, 2×2 k-points and a cutoff of 540 eV", "not_searched": ["No further reaction was searched, since in the learned potential the precursor reacts freely with the face itself."], "whole_molecule": {"held_by": "bonding of its O to the face's Ru", "shortest_distances_Å": {"its O to the face's Ru": 1.95}, "height_of_its_Ru_above_the_undisturbed_layer's_highest_heavy_atom_Å": -2.5, "bader_charge_of_the_bound_molecule_e": -1.53, "binding_energy_eV": {"r²SCAN+rVV10": -4.78, "rev-vdW-DF2": -4.2, "optB88-vdW": -4.35, "spread": "0.58 eV (12%)"}, "vibrations": "estimated", "desorption": {"log10_prefactor_per_second_at_250_C": 17.7, "log10_rate_constant_per_second": {"r²SCAN+rVV10": [-39.0, -28.1, -20.8], "rev-vdW-DF2": [-32.1, -22.6, -16.1], "optB88-vdW": [-33.9, -24.0, -17.3], "spread": [6.9, 5.5, 4.7]}}}, "fastest_reaction_by_r²SCAN+rVV10_at_250_C": {"equation": "RuO₄ → its products* (Ru–O parted)", "doubts": ["Some of these results are doubtful; see the notes after them."], "sort": "the reaction of a pose as DFT relaxed it", "reaction_energy_eV": {"r²SCAN+rVV10": -6.51, "rev-vdW-DF2": -5.72, "optB88-vdW": -5.78, "spread": "0.79 eV (12%)"}, "vibrations": "estimated", "notes_on_the_results": {"doubts": ["No barrier was found on the path to its product, so its rate is an upper limit.", "That nothing hinders its way from the gas is the learned potential's finding alone."]}}, "other_reactions": [{"equation": "RuO₄ → RuO₃* + O*", "doubts": ["Some of these results are doubtful; see the notes after them."], "r²SCAN+rVV10": {"reaction_energy_eV": -5.89}, "notes_on_the_results": {"doubts": ["Its saddle wasn't followed down to the reactants and the products."]}}]}, "SiOCH": "It wasn't calculated, since this layer isn't shown to stay at any of these temperatures, by any of the methods."}, "comparison": {"about": "These are calculated steps on ideal slabs, and no forecast of whether or where a film grows, even where the methods agree. A rule that we built on such steps called 22 of 50 published cases of selective deposition rightly (44%), where always saying “no selectivity” gets 25. What follows comes from the same states as the rates above. The precursor's uptake is how often an empty site gains it for at least a second. Where the bound molecule stays that long, every collision is assumed to count, less any that a calculated saddle before that state turns back. Otherwise it's the collisions times the chance of its likeliest reaction that leaves its central atom there. It has a range where a product can fall back or carry that atom off, or where the whole molecule, if it ignored its neighbours, would fill most sites but leaves within a second, as the further step that uses that state up takes a second or no time. Where r²SCAN+rVV10 has a by-product leave within that second, its calculated exit is the further step, and gives no range. By our own criterion the inhibitor stays where a lone molecule takes the layer's form within 100 s at 100 Pa, and then can't return to the gas within a second. A form that loses an H to a metal, or an acidic one to a bare metallic nitride's N or a metal's adsorbed O (whose hop to the metal is assumed), stays instead unless it's over 0.2 eV uphill in free energy, with that H adsorbed or gone as H₂ at 0.1 Pa, and always where we lack the H's energy. The layer is then taken to be complete, unless heat removes one of its molecules, or takes one over the top of a scission on a metal (other than a β hydrogen's), within a second, which may only thin it, and the precursor then has no rate. Nor has it where a form that wouldn't last crosses such a top, or loses one of two fragments other than H, sooner than it returns to the gas. Otherwise, where no form stays the surface is taken to be clean, though a few molecules may still break there, and where only another form does, whose layer wasn't calculated, the precursor has no rate. A layer is full by our own cut-off on what a further molecule gains, and a missing molecule's site is as it was before the inhibitor came. Further bonds, cross-links and reactions of a molecule's leftover ligands are left out, and only a few sorts of loss were searched. A form that has given off a by-product is assumed not to return, though on a hydroxylated oxide it might, by taking a neighbouring OH's proton.", "the_inhibitor's_fate": {"Ru(0001)": {"note": "These leave out a possible way of decomposing, which wasn't searched.", "r²SCAN+rVV10": ["stays but loses a further H", "thins or decomposes", "thins or decomposes"], "rev-vdW-DF2": ["thins or decomposes", "thins or decomposes", "thins or decomposes"], "optB88-vdW": ["stays but loses a further H", "thins or decomposes", "thins or decomposes"]}, "SiOCH": {"r²SCAN+rVV10": ["reacts too slowly to stay", "reacts too slowly to stay", "reacts too slowly to stay"], "rev-vdW-DF2": ["reacts too slowly to stay", "reacts too slowly to stay", "reacts too slowly to stay"], "optB88-vdW": ["reacts too slowly to stay", "reacts too slowly to stay", "reacts too slowly to stay"], "HSE06-D3(BJ)": ["reacts too slowly to stay", "reacts too slowly to stay", "reacts too slowly to stay"], "ωB97M-V": ["reacts too slowly to stay", "reacts too slowly to stay", "reacts too slowly to stay"]}}, "log10_of_the_precursor's_uptake_on_Ru(0001)_over_that_on_SiOCH": {"without the inhibitor": {"r²SCAN+rVV10": [13.2, 11.5, 10.2], "rev-vdW-DF2": [13.8, 11.9, 10.6], "optB88-vdW": [12.0, 10.5, 9.5], "spread": [1.8, 1.4, 1.1]}}, "at_250_C": {"the inhibitor": "By r²SCAN+rVV10, on Ru(0001) the inhibitor thins or decomposes, and on SiOCH it reacts too slowly to stay. On Ru(0001) heat removes a better-held molecule of the layer in about 10^-1 s (C₆H₁₅O₃Si* → C₆H₁₄O₃Si + H*, +2.1 eV), which may only thin it, as it's crowded. What that leaves can differ from the calculated gap.", "without the inhibitor": "By r²SCAN+rVV10, on Ru(0001) the precursor binds by 4.8 eV and stays, and is assumed to be taken up at every collision, which is an upper limit, as any barrier on its way in is left out. On SiOCH the precursor is taken up by reacting (C–H* + RuO₄ → C–(RuO₄·H)*), at about 10^-7 s⁻¹. On SiOCH a reaction whose path wasn't found could be faster. Its calculated uptake is at least tenfold faster on Ru(0001) by all 3 methods."}}, "run_times": {"about": "Measured hours of all the calculations that this pair draws on, most of which other records share. A card is a GPU.", "programs": ["dft", "dft", "PET-MAD-S 1.6.0", "simple-dftd3 1.7"], "r²SCAN+rVV10": {"core_hours": 1806.99, "card_hours": 1.62}, "rev-vdW-DF2": {"core_hours": 198.89}, "optB88-vdW": {"core_hours": 244.34}, "HSE06-D3(BJ)": {"core_hours": 1.23, "card_hours": 0.09}, "ωB97M-V": {"core_hours": 0.27, "card_hours": 0.2}, "searches, and other runs": {"core_hours": 361.86, "card_hours": 0.16}}}